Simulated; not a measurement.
{"formula": "BaY2Se4", "space_group": "Pnma", "property": "band gap under pressure", "method": {"name": "r²SCAN+rVV10, from cells of slightly less and more volume with the shape and atoms relaxed, at 0 K", "program": "dft", "known_error": "In our tests of r²SCAN on nine mostly stiff crystals without moments, the gap's dE/d ln V was on average 1.0 eV from the measured one and its dE/dP 7 meV per GPa, though a soft crystal's error per GPa can be many times that."}, "notes": ["The remaining notes are on the crystal's structure and ground state.", "The gap in r²SCAN+rVV10 is typically 20 to 30% too narrow, by our tests."], "structure": {"cell": {"a": 12.729, "b": 4.182, "c": 15.1}, "sites": [["Ba", "4c", 0.2408, 0.25, 0.1645], ["Y", "4c", 0.0648, 0.25, 0.3915], ["Y", "4c", 0.0795, 0.25, 0.9003], ["Se", "4c", 0.0855, 0.25, 0.5773], ["Se", "4c", 0.2935, 0.25, 0.8363], ["Se", "4c", 0.3733, 0.25, 0.5253], ["Se", "4c", 0.4762, 0.25, 0.2832]], "relaxed_in": "r²SCAN+rVV10", "starting_structure": "a calculated one from the Materials Project"}, "values": {"gap_slope_with_pressure_meV_per_GPa": -47.0, "gap_slope_with_log_volume_eV": 2.65, "least_direct_gap_slope_with_log_volume_eV": 2.65, "hydrostatic_bulk_modulus_GPa": 56.3}, "ground_state": {"method": "r²SCAN+rVV10", "program": "dft", "energy_above_hull_meV_per_atom": 0, "band_gap_eV": 1.73, "magnetic_order": "none"}, "notes_on_the_results": {"notes": ["With 2% less and more volume (steps of 0.02 in ln V), and the shape and atoms relaxed, the pressure changes by +1.17 and −1.08 GPa, which is a bulk modulus of 56.3 GPa. Each 1% of volume changes a by 0.42%, b by 0.30% and c by 0.28%.", "The r²SCAN+rVV10 gap changes by −54 meV when squeezed and by +52 meV when stretched, so dE/d ln V is 2.65 eV and dE/dP is −47.0 meV per GPa.", "The gap stays direct, so the least direct gap has nearly the same slope."]}, "run_times": {"this_property": ["r²SCAN+rVV10 relaxation in a fixed cell, 6 runs (28 atoms, 60 k-points): from 27 s (3 steps) to 47 s (5 steps) on 16 vCPUs (AMD EPYC), summing to 3.8 min.", "r²SCAN+rVV10 single point with band energies, 3 runs (28 atoms, 12 k-points, bands at 21 k-points): 16 to 18 s each on 16 vCPUs (AMD EPYC), summing to 50 s.", "Together these used 74 vCPU-minutes."]}}